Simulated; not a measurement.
{"molecule": "MoCl2(NCMe)2", "what": "How bis(acetonitrile)dichloromolybdenum ionises, takes up an electron and breaks into ions, in the gas", "formula": "C4H6Cl2MoN2", "ligands": {"NCMe": "acetonitrile"}, "about": "Each species is calculated as one molecule in vacuum, in its lowest form found. Molecules are chosen to fill series, and some have never been made.", "note": "MoCl2(NCMe)2 has 1 further Mo–C contact at a bonding distance (1.94 Å).", "series": ["The ions of MoCl2L2 (L neutral), in the gas", "The ions of MoClₙ(NCMe)2, in the gas", "The ions of MoCl2(NCMe)ₙ, in the gas", "Ions by the loss of Cl from MoCl2L2 (L neutral), in the gas", "Ions by the loss of Cl from MoClₙ(NCMe)2, in the gas", "Ions by the loss of Cl from MoCl2(NCMe)ₙ, in the gas", "Ions by the loss of L from MoCl2L2 (L neutral), in the gas", "Ions by the loss of NCMe from MoClₙ(NCMe)2, in the gas"], "method": {"program": "PySCF 2.15.1, with density fitting. Our own code converges most of its orbitals, by direct minimisation, moves the atoms, and does some of its sums in a faster order.", "structures": "Relaxed in ωB97X-D3(BJ) and def2-TZVP (def2-SVP on C and H past 12 atoms), with core potentials beyond Kr, and with diffuse s and p functions for an anion. Differences of its forces gave the harmonic vibrations. Hirshfeld's charges and spins rest on spherical, spin-restricted Hartree–Fock atoms in their ground configurations, with fractional fillings.", "search": "A neutral's shapes, conformers and spins were searched with the learned potential OrbMol-v2, and then with DFT. Each ion was relaxed in its likely spins, first in def2-SVP, from the neutral's structure, from forms that the potential proposed and, with up to 8 atoms, from stretched and bent ones. It's the lowest form that any start reached, even if its bonds changed. Other isomers weren't searched for, and may lie lower. Anions were also given a start with an acetonitrile bound side-on. A second search for MoCl2(NCMe)2⁻ started with a neutral ligand pulled off. For MoCl2(NCMe)2 and MoCl(NCMe)2 the neutral was also given a start with its acetonitrile side-on, and the ions started from an earlier search's forms too. For MoCl2(NCMe)2, a low form with other bonds that the search had passed over was then tried in ωB97M-V. DFT then also relaxed MoCl2(NCMe)2⁻, MoCl(NCMe)2⁻ and MoCl2(NCMe)⁻ from the potential's forms with an acetonitrile split into CH3 and CN on the metal. No neutral had such a start, so an affinity to one of those forms includes the energy of its change of bonds. Whatever its spin, such a further form is given only if, with the shared terms, it's over 0.05 eV below the first in ωB97M-V, and below it in another functional too.", "energies": "Differences of single points on those structures, with all electrons and scalar relativity (X2C), in x2c-TZVPPall with diffuse s, p and d functions (on H, x2c-TZVPall with a diffuse s). Each electronic state is the lowest found in ωB97X-D3(BJ), and the other methods start from it. Open shells are unrestricted, and so is a singlet where that was found to lower it. The main method is ωB97M-V, whose VV10 term is added after convergence, and B2GP-PLYP is a double hybrid. Each species has the spin that is lowest in ωB97M-V, unless all three other functionals put another lower. PBE0, and r²SCAN more so, tend to spread a hole or an extra electron too widely, which makes such ions too stable. An anion counts only if it holds its electron, in ωB97M-V and at its own structure, since the energy of one that doesn't depends on the basis.", "shared_terms": "Every method's value includes the same spin–orbit shift, from two-component X2C with Boettger's screening, in a split-valence basis, with 30% exact and 70% non-collinear Slater exchange, whose spin part is scaled where a transition metal's spin would otherwise change. In tests that scaling itself lowered a state by up to 0.14 eV (2% of an ionisation energy), and which states had it isn't recorded. The shift can also miss much of a degenerate level's lowering, which matters most in small radicals of heavy metals. Adiabatic values and thresholds are for 0 K, with the same unscaled zero-point energies. Vertical ones have none. An affinity is positive where the anion lies below the neutral.", "neutrals_whose_search_was_refined_in_PBE0-D3(BJ)_in_dft": ["MoCl2(NCMe)2", "MeCN"]}, "checks_against_measurements": ["On 24 measured vertical ionisation energies of transition metals' compounds (d⁰ and d¹⁰ halides and oxides, metallocenes and two carbonyls), ωB97M-V is off by a mean of 0.22 eV (2.3%), which passes the limit of 5% that was set beforehand, as do its trends. It had no case like this one, so this counts as unchecked.", "On 23 measured adiabatic ionisation energies of transition metals' compounds (small oxides, carbonyls, Cp compounds and three monofluorides), ωB97M-V is off by a mean of 0.22 eV (2.9%), which passes the limit of 5% that was set beforehand, as do its trends. It had no case like this one, so this counts as unchecked.", "On 36 measured adiabatic electron affinities of transition metals' compounds (mostly oxides and carbonyls, with only two halides), ωB97M-V is off by a mean of 0.20 eV (9.8%), which passes the limit of 12% that was set beforehand, as do its trends. It had no case like this one, so this counts as unchecked.", "On 14 measured vertical detachment energies (two thirds of them of metal halides' closed-shell anions), ωB97M-V is off by a mean of 0.13 eV (2.7%), but that is too few to judge. It gave no value for 1 more. Its mean signed error is -2.0%, and its largest is 0.22 eV. Its differences between related molecules are 17% off, and 5 of the 5 that are clearly not zero have the right sign. The other methods' mean errors are PBE0-D3(BJ) 11.1% on 14, r²SCAN-D4 15.0% on 14, B2GP-PLYP-D3(BJ) 5.4% on 14, CCSD(T) 1.2% on 14.", "On 16 measured thresholds of dissociative ionisation (of halomethanes, three hydrides and three carbonyls), ωB97M-V is off by a mean of 0.25 eV (2.1%), which passes the limit of 3% that was set beforehand, as do its trends. It had no case like this one, so this counts as unchecked.", "Vertical affinities and the other thresholds have no check of their own."], "check_of_the_search": "120 of these molecules, of up to 25 atoms, were drawn at random and calculated again from other starts, with twice the search. Of 63 main-group ones, 59 kept their ionisation energies and adiabatic affinity within 0.05 eV (about 0.5% of an ionisation energy), and in 1 a value changed by over 0.2 eV or only one search found the ion. Of 57 with a transition metal, 54 kept their ionisation energies and adiabatic affinity within 0.05 eV (about 0.5% of an ionisation energy), and in none a value changed by over 0.2 eV or only one search found the ion.", "check_in_a_second_code": "Psi4 1.11 repeated ωB97M-V's single points for 56 small molecules drawn at random, from its own first guess and with no search for the electronic state. Of 99 adiabatic ionisation energies and affinities, 88 agree within 0.02 eV (about 0.2% of an ionisation energy, or 1% of an affinity), and 9 differ by over 0.1 eV. In 8 of those Psi4's total energies are the higher, as they would be if it stopped in a higher state. The median difference is 0.3 meV. ", "doubts": ["Some of these results are doubtful; see the notes after them."], "ionisation": {"vertical_ionisation_energy": {"eV": {"ωB97M-V": 6.87, "PBE0-D3(BJ)": 6.74, "r²SCAN-D4": 6.61, "B2GP-PLYP-D3(BJ)": 6.77}, "agreement": "They agree on its sign, and span 0.26 eV (4% of ωB97M-V's).", "of_which_eV": {"spin–orbit": 0.0}}, "adiabatic_ionisation_energy": {"the_ion_is": "rearranged", "eV": {"ωB97M-V": 6.12, "PBE0-D3(BJ)": 6.17, "r²SCAN-D4": 6.23, "B2GP-PLYP-D3(BJ)": 6.31}, "agreement": "They agree on its sign, and span 0.19 eV (3% of ωB97M-V's).", "of_which_eV": {"zero-point": -0.01, "spin–orbit": 0.01}}, "the_ion's_relaxation_from_the_neutral's_structure_in_ωB97M-V_eV": -0.75, "the_orbital_that_is_emptied_in_ωB97M-V": {"percent_on": {"Mo 4d": 73, "Cl 3p": 15, "C 2p": 6}, "rms_radius_Å": 1.7, "without_that_electron_it_is_a": "doublet"}, "notes": ["MoCl2(NCMe)2⁺ has 1 stretched or broken Mo–C bond (3.27 Å).", "A spectrum is unlikely to show the adiabatic value, since that form is so unlike the neutral, and a barrier may lie between them.", "In the search's def2-SVP, the lowest form with the neutral's bonds is a doublet 0.3 eV higher, which may not be a minimum."]}, "attachment": {"vertical_electron_affinity": {"eV": {"ωB97M-V": 0.48, "PBE0-D3(BJ)": 0.58, "r²SCAN-D4": 0.58, "B2GP-PLYP-D3(BJ)": 0.48}, "agreement": "They agree on its sign, and span 0.10 eV (21% of ωB97M-V's).", "of_which_eV": {"spin–orbit": 0.0}}, "adiabatic_electron_affinity": {"the_ion_is": "rearranged", "eV": {"ωB97M-V": 2.2, "PBE0-D3(BJ)": 1.95, "r²SCAN-D4": 2.0, "B2GP-PLYP-D3(BJ)": 1.96}, "agreement": "They agree on its sign, and span 0.25 eV (11% of ωB97M-V's).", "of_which_eV": {"zero-point": 0.14, "spin–orbit": -0.01}}, "anion's_vertical_detachment_energy": {"the_ion_is": "rearranged", "eV": {"ωB97M-V": 3.22, "PBE0-D3(BJ)": 3.14, "r²SCAN-D4": 3.01, "B2GP-PLYP-D3(BJ)": 3.08}, "agreement": "They agree on its sign, and span 0.21 eV (7% of ωB97M-V's).", "of_which_eV": {"spin–orbit": -0.01}}, "the_ion's_relaxation_from_the_neutral's_structure_in_ωB97M-V_eV": -1.59, "the_extra_electron's_orbital_in_the_relaxed_anion_in_ωB97M-V": {"percent_on": {"Mo 4d": 72, "Cl 3p": 17}, "rms_radius_Å": 1.7, "without_that_electron_it_is_a": "triplet"}, "notes": ["MoCl2(NCMe)2⁻ has 1 stretched or broken Mo–N bond (3.32 Å), 1 stretched or broken C–C bond (3.07 Å) and 1 new Mo–C contact at a bonding distance (2.12 Å).", "A spectrum is unlikely to show the adiabatic value, since that form is so unlike the neutral, and a barrier may lie between them.", "In ωB97M-V a doublet form of MoCl2(NCMe)2⁻ with no acetonitrile split lies 0.46 eV higher at 0 K, and gives an affinity of 1.74 eV."]}, "breaking": {"a_threshold_is": "The least energy that an electron has to bring, for two parts at rest in their lowest forms. An ion can appear later than that, since no barrier or rate of breaking is calculated, and attachment happens only at the molecule's resonances, which aren't calculated either. A negative threshold means that the step gives out energy. To break a bond into neutrals or an ion pair, an electron usually has to excite the molecule first, which can take several eV more than the energy given. Only the breaks that are listed were calculated, and another, such as one within a ligand or the loss of H2 or HX, may need less.", "breaks": [{"parts": [{"species": "MoCl(NCMe)2", "name": "bis(acetonitrile)chloromolybdenum", "spins": {"MoCl(NCMe)2": "doublet", "MoCl(NCMe)2⁺": "quintet", "MoCl(NCMe)2⁻": "singlet"}, "in_ωB97M-V_eV": {"adiabatic ionisation energy, to MoCl(NCMe)2⁺ (rearranged)": 6.41, "adiabatic electron affinity, to MoCl(NCMe)2⁻ (rearranged)": 2.05}, "notes": ["MoCl(NCMe)2 has 2 further Mo–C contacts at a bonding distance (1.99 Å).", "MoCl(NCMe)2⁺ has 2 stretched or broken Mo–C bonds (3.23, 3.30 Å).", "In the search's def2-SVP, the lowest form with the neutral's bonds is a singlet 0.8 eV higher, which may not be a minimum.", "MoCl(NCMe)2⁻ has 1 stretched or broken Mo–N bond (3.25 Å), 1 stretched or broken C–C bond (2.95 Å) and 1 new Mo–C contact at a bonding distance (2.12 Å).", "In ωB97M-V a singlet form of MoCl(NCMe)2⁻ with no acetonitrile split lies 0.61 eV higher at 0 K, and gives an affinity of 1.44 eV."]}, {"species": "Cl", "name": "chlorine atom", "spins": {"Cl": "doublet", "Cl⁺": "triplet", "Cl⁻": "singlet"}, "in_ωB97M-V_eV": {"adiabatic ionisation energy": 12.99, "adiabatic electron affinity": 3.59}}], "thresholds": [{"bond dissociation energy at 0 K": "MoCl2(NCMe)2 → MoCl(NCMe)2 + Cl", "eV": {"ωB97M-V": 3.16, "PBE0-D3(BJ)": 2.93, "r²SCAN-D4": 2.94, "B2GP-PLYP-D3(BJ)": 3.0}, "agreement": "They agree on its sign, and span 0.23 eV (7% of ωB97M-V's).", "of_which_eV": {"zero-point": -0.04, "spin–orbit": -0.03}}, {"dissociative ionisation": "e⁻ + MoCl2(NCMe)2 → MoCl(NCMe)2⁺ (rearranged) + Cl + 2 e⁻", "eV": {"ωB97M-V": 9.57, "PBE0-D3(BJ)": 9.63, "r²SCAN-D4": 9.85, "B2GP-PLYP-D3(BJ)": 9.83}, "agreement": "They agree on its sign, and span 0.28 eV (3% of ωB97M-V's).", "of_which_eV": {"zero-point": -0.06, "spin–orbit": -0.03}, "dissociation_energy_of_MoCl2(NCMe)2⁺_into_these_in_ωB97M-V_eV": 3.45}, {"dissociative ionisation": "e⁻ + MoCl2(NCMe)2 → MoCl(NCMe)2 + Cl⁺ + 2 e⁻", "eV": {"ωB97M-V": 16.14, "PBE0-D3(BJ)": 15.9, "r²SCAN-D4": 15.96, "B2GP-PLYP-D3(BJ)": 15.88}, "agreement": "They agree on its sign, and span 0.26 eV (2% of ωB97M-V's).", "of_which_eV": {"zero-point": -0.04, "spin–orbit": -0.01}, "dissociation_energy_of_MoCl2(NCMe)2⁺_into_these_in_ωB97M-V_eV": 10.03}, {"dissociative attachment": "e⁻ + MoCl2(NCMe)2 → MoCl(NCMe)2⁻ (rearranged) + Cl", "eV": {"ωB97M-V": 1.11, "PBE0-D3(BJ)": 1.22, "r²SCAN-D4": 1.2, "B2GP-PLYP-D3(BJ)": 1.08}, "agreement": "They agree on its sign, and span 0.14 eV (13% of ωB97M-V's).", "of_which_eV": {"zero-point": -0.15, "spin–orbit": -0.04}, "dissociation_energy_of_MoCl2(NCMe)2⁻_into_these_in_ωB97M-V_eV": 3.31}, {"dissociative attachment": "e⁻ + MoCl2(NCMe)2 → MoCl(NCMe)2 + Cl⁻", "eV": {"ωB97M-V": -0.43, "PBE0-D3(BJ)": -0.59, "r²SCAN-D4": -0.63, "B2GP-PLYP-D3(BJ)": -0.51}, "agreement": "They agree on its sign, and span 0.20 eV (47% of ωB97M-V's).", "of_which_eV": {"zero-point": -0.04, "spin–orbit": 0.01}, "dissociation_energy_of_MoCl2(NCMe)2⁻_into_these_in_ωB97M-V_eV": 1.77}, {"ion pair": "e⁻ + MoCl2(NCMe)2 → MoCl(NCMe)2⁺ (rearranged) + Cl⁻ + e⁻", "eV": {"ωB97M-V": 5.98, "PBE0-D3(BJ)": 6.11, "r²SCAN-D4": 6.28, "B2GP-PLYP-D3(BJ)": 6.32}, "agreement": "They agree on its sign, and span 0.34 eV (6% of ωB97M-V's).", "of_which_eV": {"zero-point": -0.06, "spin–orbit": 0.01}}]}, {"parts": [{"species": "MoCl2(NCMe)", "name": "(acetonitrile)dichloromolybdenum", "spins": {"MoCl2(NCMe)": "triplet", "MoCl2(NCMe)⁺": "quartet", "MoCl2(NCMe)⁻": "quartet"}, "in_ωB97M-V_eV": {"adiabatic ionisation energy, to MoCl2(NCMe)⁺ (rearranged)": 7.39, "adiabatic electron affinity, to MoCl2(NCMe)⁻ (rearranged)": 2.46}, "notes": ["MoCl2(NCMe) has 1 further Mo–C contact at a bonding distance (1.98 Å).", "MoCl2(NCMe)⁺ has 1 stretched or broken Mo–C bond (3.23 Å).", "MoCl2(NCMe)⁻ has 1 stretched or broken Mo–N bond (3.24 Å), 1 stretched or broken C–C bond (3.23 Å) and 1 new Mo–C contact at a bonding distance (2.10 Å).", "In ωB97M-V a quartet form of MoCl2(NCMe)⁻ with no acetonitrile split lies 0.66 eV higher at 0 K, and gives an affinity of 1.80 eV."]}, {"species": "MeCN", "name": "acetonitrile", "spins": {"MeCN": "singlet", "MeCN⁺": "doublet"}, "in_ωB97M-V_eV": {"adiabatic ionisation energy": 11.86}, "notes": ["No form of MeCN⁻ was found that holds its electron and lies less than 1 eV above MeCN, in ωB97X-D3(BJ) and without zero-point energy."]}], "thresholds": [{"bond dissociation energy at 0 K": "MoCl2(NCMe)2 → MoCl2(NCMe) + MeCN", "eV": {"ωB97M-V": 0.7, "PBE0-D3(BJ)": 0.69, "r²SCAN-D4": 0.72, "B2GP-PLYP-D3(BJ)": 0.81}, "agreement": "They agree on its sign, and span 0.12 eV (17% of ωB97M-V's).", "of_which_eV": {"zero-point": -0.05, "spin–orbit": 0.0}}, {"dissociative ionisation": "e⁻ + MoCl2(NCMe)2 → MoCl2(NCMe)⁺ (rearranged) + MeCN + 2 e⁻", "eV": {"ωB97M-V": 8.08, "PBE0-D3(BJ)": 8.19, "r²SCAN-D4": 8.26, "B2GP-PLYP-D3(BJ)": 8.35}, "agreement": "They agree on its sign, and span 0.27 eV (3% of ωB97M-V's).", "of_which_eV": {"zero-point": -0.06, "spin–orbit": 0.0}, "dissociation_energy_of_MoCl2(NCMe)2⁺_into_these_in_ωB97M-V_eV": 1.97}, {"dissociative ionisation": "e⁻ + MoCl2(NCMe)2 → MoCl2(NCMe) + MeCN⁺ + 2 e⁻", "eV": {"ωB97M-V": 12.56, "PBE0-D3(BJ)": 12.48, "r²SCAN-D4": 12.39, "B2GP-PLYP-D3(BJ)": 12.87}, "agreement": "They agree on its sign, and span 0.48 eV (4% of ωB97M-V's).", "of_which_eV": {"zero-point": -0.19, "spin–orbit": 0.0}, "dissociation_energy_of_MoCl2(NCMe)2⁺_into_these_in_ωB97M-V_eV": 6.44}, {"dissociative attachment": "e⁻ + MoCl2(NCMe)2 → MoCl2(NCMe)⁻ (rearranged) + MeCN", "eV": {"ωB97M-V": -1.76, "PBE0-D3(BJ)": -1.46, "r²SCAN-D4": -1.49, "B2GP-PLYP-D3(BJ)": -1.44}, "agreement": "They agree on its sign, and span 0.32 eV (18% of ωB97M-V's).", "of_which_eV": {"zero-point": -0.2, "spin–orbit": 0.01}, "dissociation_energy_of_MoCl2(NCMe)2⁻_into_these_in_ωB97M-V_eV": 0.44}, {"ion pair": "e⁻ + MoCl2(NCMe)2 → MoCl2(NCMe)⁻ (rearranged) + MeCN⁺ + e⁻", "eV": {"ωB97M-V": 10.1, "PBE0-D3(BJ)": 10.32, "r²SCAN-D4": 10.19, "B2GP-PLYP-D3(BJ)": 10.62}, "agreement": "They agree on its sign, and span 0.52 eV (5% of ωB97M-V's).", "of_which_eV": {"zero-point": -0.34, "spin–orbit": 0.01}}]}], "notes": ["In ωB97M-V the lowest dissociative ionisation here is e⁻ + MoCl2(NCMe)2 → MoCl2(NCMe)⁺ (rearranged) + MeCN + 2 e⁻, at 8.08 eV. It's the lowest in the other methods too.", "Of the thresholds given, the lowest whose ion keeps its own bonds is e⁻ + MoCl2(NCMe)2 → MoCl2(NCMe) + MeCN⁺ + 2 e⁻, at 12.56 eV.", "In ωB97M-V the lowest dissociative attachment here is e⁻ + MoCl2(NCMe)2 → MoCl2(NCMe)⁻ (rearranged) + MeCN, at -1.76 eV. It's the lowest in the other methods too.", "Of the thresholds given, the lowest whose ion keeps its own bonds is e⁻ + MoCl2(NCMe)2 → MoCl(NCMe)2 + Cl⁻, at -0.43 eV."]}, "structures": [{"species": "MoCl2(NCMe)2", "spin": "singlet", "spins_relaxed": ["singlet", "triplet", "quintet"], "electronic_energies_of_other_low_spins_over_this_one_eV": {"quintet": {"ωB97M-V": -0.07, "PBE0-D3(BJ)": 0.04, "r²SCAN-D4": 0.19, "B2GP-PLYP-D3(BJ)": 0.19}, "triplet": {"ωB97M-V": 0.15, "PBE0-D3(BJ)": 0.14, "r²SCAN-D4": 0.16, "B2GP-PLYP-D3(BJ)": 0.22}}, "in_ωB97X-D3(BJ)": {"parts": [{"part": "Mo", "count": 1, "Hirshfeld_charge_e": 0.56}, {"part": "Cl", "count": 2, "distances_Å": {"Mo–Cl": 2.29}, "Hirshfeld_charge_e": -0.28}, {"part": "NCMe", "count": 1, "distances_Å": {"Mo–N": 1.953}, "Hirshfeld_charge_e": -0.22}, {"part": "NCMe", "count": 1, "distances_Å": {"Mo–N": 2.089}, "Hirshfeld_charge_e": 0.22}], "angles_degrees": {"Cl–Mo–Cl": [112], "Cl–Mo–N": [96, 124], "N–Mo–N": [80]}, "zero_point_energy_eV": 2.658, "atoms_Å": "Mo 0.000 0.000 0.000; Cl -1.836 0.401 -1.308; Cl -0.393 0.457 2.209; C 1.062 -3.129 -0.422; C 0.957 -1.646 -0.376; N 1.699 -0.670 -0.692; H 0.639 -3.577 0.489; H 0.472 -3.496 -1.276; H 2.108 -3.445 -0.547; C 2.109 4.097 -0.885; C 1.468 2.813 -0.620; N 0.973 1.802 -0.415; H 2.426 4.560 0.061; H 1.402 4.764 -1.399; H 2.987 3.938 -1.525"}}, {"species": "MoCl2(NCMe)2⁺", "spin": "quartet", "⟨S²⟩_in_ωB97M-V": 3.77, "spins_relaxed": ["doublet", "quartet"], "electronic_energies_of_other_low_spins_over_this_one_eV": {"doublet": {"ωB97M-V": 0.43, "PBE0-D3(BJ)": 0.22, "r²SCAN-D4": 0.07, "B2GP-PLYP-D3(BJ)": 0.15}}, "starts_relaxed": {"by the learned potential": 72, "by DFT": 7}, "in_ωB97X-D3(BJ)": {"parts": [{"part": "Mo", "count": 1, "Hirshfeld_charge_e": 0.68, "Hirshfeld_spin": 2.5}, {"part": "Cl", "count": 2, "distances_Å": {"Mo–Cl": 2.237}, "Hirshfeld_charge_e": -0.16, "Hirshfeld_spin": 0.14}, {"part": "NCMe", "count": 2, "distances_Å": {"Mo–N": 2.129}, "Hirshfeld_charge_e": 0.32, "Hirshfeld_spin": 0.11}], "angles_degrees": {"Cl–Mo–Cl": [124], "Cl–Mo–N": [92], "N–Mo–N": [171]}, "zero_point_energy_eV": 2.652, "atoms_Å": "Mo 0.000 0.000 0.000; Cl -1.581 0.091 -1.579; Cl -0.407 0.173 2.192; C -0.375 -4.709 0.184; C -0.210 -3.264 0.118; N -0.088 -2.126 0.066; H -0.729 -4.986 1.188; H -1.112 -5.023 -0.569; H 0.591 -5.197 -0.015; C 0.743 4.658 -0.331; C 0.560 3.216 -0.243; N 0.409 2.083 -0.171; H 0.617 5.100 0.669; H -0.007 5.075 -1.018; H 1.753 4.876 -0.707"}}, {"species": "MoCl2(NCMe)2⁻", "spin": "quartet", "⟨S²⟩_in_ωB97M-V": 3.77, "spins_relaxed": ["doublet", "quartet"], "electronic_energies_of_other_low_spins_over_this_one_eV": {"doublet": {"ωB97M-V": 0.37, "PBE0-D3(BJ)": -0.01, "r²SCAN-D4": -0.01, "B2GP-PLYP-D3(BJ)": -0.01, "structure": "It came from other starts than the form that is given, and may have other bonds."}}, "starts_relaxed": {"by the learned potential": 76, "by DFT": 13}, "in_ωB97X-D3(BJ)": {"parts": [{"part": "Mo", "count": 1, "Hirshfeld_charge_e": 0.47, "Hirshfeld_spin": 2.42}, {"part": "Cl", "count": 1, "distances_Å": {"Mo–Cl": 2.444}, "Hirshfeld_charge_e": -0.44, "Hirshfeld_spin": 0.1}, {"part": "Cl", "count": 1, "distances_Å": {"Mo–Cl": 2.368}, "Hirshfeld_charge_e": -0.38, "Hirshfeld_spin": 0.12}, {"part": "NCMe", "count": 1, "distances_Å": {"Mo–N": 3.32}, "Hirshfeld_charge_e": -0.81, "Hirshfeld_spin": 0.21}, {"part": "NCMe", "count": 1, "distances_Å": {"Mo–N": 2.145}, "Hirshfeld_charge_e": 0.16, "Hirshfeld_spin": 0.15}], "angles_degrees": {"Cl–Mo–Cl": [95], "Cl–Mo–N": [85, 97, 159, 171], "N–Mo–N": [81]}, "zero_point_energy_eV": 2.519, "atoms_Å": "Mo 0.000 0.000 0.000; Cl 0.438 0.260 -2.390; Cl 0.279 -2.352 0.001; C -2.111 0.186 0.111; C 0.183 0.185 2.146; N 0.322 0.421 3.277; H -2.436 0.970 0.817; H -2.511 0.417 -0.894; H -2.531 -0.777 0.446; C 0.149 4.742 0.215; C 0.100 3.286 0.117; N 0.064 2.144 0.049; H -0.777 5.173 -0.192; H 1.006 5.125 -0.356; H 0.252 5.037 1.270"}}], "notes_on_the_results": {"doubts": ["The methods disagree on the spin of MoCl2(NCMe)2: the quintet is lower in ωB97M-V, by up to 0.07 eV. The relaxed MoCl2(NCMe)2 is taken as the singlet in every method."]}, "run_times": ["ωB97X-D3(BJ) relaxations of a neutral species, with its vibrations, and its single points in four functionals and with spin–orbit coupling, and its ions at that structure, its Hartree–Fock orbitals and its dipole in small fields, in PySCF, 3 runs (9 to 15 atoms): 1,335 to 9,580 s each on 8 vCPUs (AMD EPYC, Intel Xeon).", "search over the ions' shapes, conformers and spins, with the learned potential OrbMol-v2, 4 runs (6 to 15 atoms): 21 to 140 s each on 4 vCPUs (AMD EPYC, Intel Xeon).", "ωB97X-D3(BJ) relaxations of a cation, with its vibrations, and its single points in four functionals and with spin–orbit coupling, in PySCF, 3 runs (9 to 15 atoms): 854 to 3,662 s each on 8 vCPUs (AMD EPYC).", "ωB97X-D3(BJ) relaxations of an anion, with its vibrations, and its single points in four functionals and with spin–orbit coupling, in PySCF, 6 runs (9 to 15 atoms): 787 to 5,206 s each on 8 vCPUs (AMD EPYC, Intel Xeon).", "ωB97X-D3(BJ) relaxations of an anion, with its vibrations, and its single points in four functionals and with spin–orbit coupling, in PySCF (15 atoms): 1,328 s on 16 vCPUs (AMD EPYC).", "ωB97X-D3(BJ) relaxations of a neutral species, with a single point in ωB97M-V, in PySCF (15 atoms): 110 s on 8 vCPUs (AMD EPYC).", "search over shapes, conformers and spins, with the learned potential OrbMol-v2, 2 runs (9 to 14 atoms): 108 to 109 s each on 4 vCPUs (AMD EPYC).", "ωB97X-D3(BJ) relaxations of a neutral species, with its vibrations, and its single points in four functionals and with spin–orbit coupling, and its ions at that structure, its Hartree–Fock orbitals and its dipole in small fields, in PySCF, 2 runs (1 to 6 atoms): 20 to 127 s each on 4 vCPUs (AMD EPYC).", "ωB97X-D3(BJ) relaxations of a cation, with its vibrations, and its single points in four functionals and with spin–orbit coupling, in PySCF, 2 runs (1 to 6 atoms): 14 to 126 s each on 4 vCPUs (AMD EPYC).", "ωB97X-D3(BJ) relaxations of an anion, with its vibrations, and its single points in four functionals and with spin–orbit coupling, in PySCF, 2 runs (1 to 9 atoms): 13 to 1,105 s each on 4 vCPUs (AMD EPYC).", "ωB97X-D3(BJ) relaxations of an anion, in PySCF (6 atoms): 135 s on 4 vCPUs (AMD EPYC)."]}